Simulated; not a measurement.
{"property": "core-level binding energies and their shifts (XPS)", "surface": "hydroxylated wurtzite ZnO(10-10), with 3.0 terminal OH, 3.0 bridging OH and 3.0 H₂O per nm²", "species": "What this step leaves on the surface.", "step": "First ligand exchange, on hydroxylated wurtzite ZnO(10-10), with 3.0 terminal OH, 3.0 bridging OH and 3.0 H₂O per nm²: SiH₂Cl₂ binds at O–H and loses Cl as HCl", "equation": "O–H* + SiH₂Cl₂ → O–SiH₂Cl* + HCl", "notation": "A star marks what is bound to the surface.", "molecules": ["SiH₂Cl₂, dichlorosilane (DCS)", "HCl, hydrogen chloride"], "structure_from": "r²SCAN+rVV10 in our DFT code relaxed it, after a search with a learned potential. In that functional the step's energy is -0.47 eV, where a negative one is downhill. That doesn't show that the step occurs, and the product may have lower forms.", "series": ["Core levels after a step on several surfaces: SiH₂Cl₂ binds at X–H and loses Cl as HCl, changing the surface", "Core levels after a step on hydroxylated wurtzite ZnO(10-10), with 3.0 terminal OH, 3.0 bridging OH and 3.0 H₂O per nm²: SiH₂L₂ binds at O–H and loses L as HL, changing the ligand L", "Core levels after a step on hydroxylated wurtzite ZnO(10-10), with 3.0 terminal OH, 3.0 bridging OH and 3.0 H₂O per nm²: a precursor of Si binds at O–H and loses Cl as HCl, changing the rest of the precursor"], "slab": "The slab was cut from the bulk crystal, with 4 bilayers, of which the lowest 2 are held. Water was partly split on it, at places that were sought with the learned potential PET-MAD and ranked in r²SCAN+rVV10. Its back has the same ending, which is held too. Here its cell has 80 O, 64 Zn, 33 H, Si and Cl in all, on 1.34 nm², which makes 0.75 of the added species per nm².", "definition": "A binding energy is the energy that takes one electron out of that atom's core shell, with the other electrons relaxed and the nuclei held, as in the main line of an X-ray photoelectron spectrum (XPS). It counts from the clean face's vacuum level, with the substrate's own lines held where they are on the clean face, as spectra are aligned in practice. A measured spectrum counts from the sample's Fermi level, and so lies several eV lower, so it's the distances between the lines here, the substrate's included, that compare with one. A shift is this line less the other, so that a positive one is a higher binding energy. Its initial-state part is the change in the depth of the shell's Kohn–Sham level without a hole, and its final-state part is the rest, which is negative where the hole is better screened. Satellites, multiplets and vibrations are left out.", "method": "Plane-wave PAW DFT in VASP 6.6.1, in r²SCAN, HSE06 and PBEsol, all on that one structure, with a cutoff of 450 eV, real-space projectors, Gaussian smearing of 0.05 eV, the Γ point, and the Coulomb kernel cut off across the vacuum. The PAW files are O, Zn, H, Si_GW and Cl_GW. Each energy is the difference of two self-consistent total energies, with and without the hole (ΔSCF). The hole is spherical and has no spin, and the rest of the core is frozen. The runs have no spin. The electron leaves the slab. Our own classical correction turns the thin slab, with a hole in every cell, into a thick solid with one hole. It treats the hole as a charge in a layered dielectric (after Komsa and Pasquarello, Phys. Rev. Lett. 110, 095505, 2013), whose permittivity is the slab's own answer to a field in r²SCAN. With a hole the bands' fillings are held, with few or no empty bands, so VASP's warnings of too few bands and of their order are expected. The energy is minimised until a step gains under 3 meV, or for at most 16 steps (twice, if those still gain over 30), in PBEsol from the ground state's orbitals, and then in each other functional from the last one's. That aims at the state which grows out of the ground state, though where the hole pulls an empty level down, electrons can drift into it. Charges are Bader's, from critic2, and count the hole's own. They're only a rough guide to a shift, since a hole makes its atom's basin swell, and the border between two atoms of one element moves easily. So a species' gain of Bader electrons overstates what the hole draws from the slab, most of all where its atom is bonded to the surface. A bond here is a distance within about 0.4 Å of the sum of two covalent radii. For H that is 0.3 Å, so a line's fragment may be named without an H that bridges to the surface.", "scale": "The calculation gives only differences, so each functional is made to match one measured line of each element, which no shift depends on: Si 2p3/2 at 107.1 eV in SiH4 gas (our estimate from the 107.3 eV that Ozaki et al., 2016 give for Si 2p, which we take for the doublet's centre); Cl 2p3/2 at 207.39 eV in HCl gas (as given by Beach, 1985); O 1s at 539.9 eV in H2O gas (as given by Ozaki et al., 2016); Zn 2p3/2 at 1021.8 eV from the Fermi level in zinc (as given by the X-Ray Data Booklet), with HSE06 made to match r²SCAN on ZnMe2 gas instead. ", "known_errors": "Our lab check was on OH, water and small molecules on oxides, half of them on TiO₂. r²SCAN missed 14 measured shifts between two lines of one element in one sample by 0.30 eV on average, or 11% of their mean size (HSE06 by 0.31 eV and PBEsol by 0.29 eV), and by 1.1 at most, and had the right sign in 14 of the 14 of 0.2 eV or more. It missed 4 distances between lines of unlike elements by 0.34 eV on average, or 0.16% (HSE06 by 0.26 eV and PBEsol by 0.53 eV), and by 0.5 at most. That met our own marks. It had no case like this one, with such a species on this sort of substrate, so these values' errors may be larger. The scale of Zn is set in a metallic crystal, and carries over to other materials less well. On such scales r²SCAN's binding energies of gases were off from measurements by -0.1 to +0.1 eV for Sn, -1.2 to -0.3 eV for Ti, -1.1 to -0.3 eV for Cr, +0.3 to +0.4 eV for Fe and +0.2 to +0.9 eV for Co (at most 0.3%), and no other element was tested. A distance between such a line and another element's has that error too, and shifts between like compounds should be surer. On the molecules by which we chose the PAW files, r²SCAN's shifts differed on average from those of all-electron PySCF, whose whole core relaxes, by 0.18 eV for Si (7%; 6 molecules; 0.11 eV in the final-state part alone), 0.09 eV for Cl (3%; 7 molecules; 0.03 eV in the final-state part alone), 0.03 eV for O (2%; 8 molecules; 0.05 eV in the final-state part alone) and 0.14 eV for Zn (6%; 3 molecules; 0.29 eV in the final-state part alone). In tests on a few insulators and semiconductors, a line moved by 0.03 eV on average and 0.16 at most with the holes twice as far apart, at the same coverage (21 holes, in PBEsol); by 0.03 eV on average and 0.10 at most with a thicker slab (9 holes, in PBEsol); by 0.01 eV on average and 0.08 at most with a finer k-mesh (15 holes, in PBEsol); by 0.03 eV on average and 0.13 at most with a cutoff of 600 eV and exact projectors (9 holes, in r²SCAN). Between our thin slabs of one compound, the distance of the substrate's own lines from each other varies by up to about 0.4 eV (0.7 in SrTiO₃). No shift of a surface species from a free molecule was checked against measurements, and such a one also has the error of the face's vacuum level. The lines are for this coverage, and include the field of the species in the other cells. In three PBEsol tests outside metals, a quarter of the coverage moved a line by 0.14 to 0.37 eV, or 14 to 27% of the species' change to the vacuum level. A line also depends on its structure: bonds 0.02 Å shorter moved one molecule's Hf 4f by 0.22 eV.", "substrate": {"about": "Its own lines are of a hole on one atom near the clean slab's middle, which is only 6 Å under its outermost atoms, moved by their initial-state shifts to the mean of that element's atoms there.", "binding_energy_eV": {"Zn 2p3/2": {"r²SCAN": 1025.69, "HSE06": 1025.85, "PBEsol": 1025.55}, "O 1s": {"r²SCAN": 534.95, "HSE06": 534.95, "PBEsol": 535.05}}, "electronic_permittivity_in_the_slab's_middle_in_r²SCAN": 4.3, "change_of_the_vacuum_level_from_the_clean_face's_in_r²SCAN_eV": 0.24}, "lines": [{"line": "Si 2p3/2", "atom": "Si1", "which_is": "Si in ClH2Si, bonded to 2 H and Cl, and to O of the surface", "atoms_like_it_with_itself": 1, "bond_lengths_ang": {"H": [1.48, 1.48], "Cl": [2.08], "surface O": [1.61]}, "height_over_the_clean_face's_outermost_heavy_atom_ang": 1.5, "binding_energy_eV": {"r²SCAN": 106.53, "HSE06": 106.63, "PBEsol": 106.35}, "shifts": [{"from": "free SiH2Cl2's Si bonded to 2 H and 2 Cl", "eV": {"r²SCAN": -2.32, "HSE06": -2.25, "PBEsol": -2.39}, "initial-state_part_in_r²SCAN_eV": -1.31, "final-state_part_in_r²SCAN_eV": -1.01}], "in_r²SCAN": {"bader_charge_without_and_with_the_hole_e": [2.84, 2.35], "species'_gain_of_bader_electrons_with_the_hole": 0.3, "correction_for_the_hole's_images_already_included_eV": 3.02}}, {"line": "Cl 2p3/2", "atom": "Cl2", "which_is": "Cl in ClH2Si, bonded to Si", "atoms_like_it_with_itself": 1, "bond_lengths_ang": {"Si": [2.08]}, "height_over_the_clean_face's_outermost_heavy_atom_ang": 1.3, "binding_energy_eV": {"r²SCAN": 204.5, "HSE06": 204.54, "PBEsol": 204.4}, "shifts": [{"from": "free SiH2Cl2's Cl bonded to Si", "eV": {"r²SCAN": -1.95, "HSE06": -1.89, "PBEsol": -2.05}, "initial-state_part_in_r²SCAN_eV": -0.73, "final-state_part_in_r²SCAN_eV": -1.22}], "in_r²SCAN": {"bader_charge_without_and_with_the_hole_e": [-0.77, 0.01], "species'_gain_of_bader_electrons_with_the_hole": 0.14, "correction_for_the_hole's_images_already_included_eV": 3.01}}, {"line": "O 1s", "atom": "O3", "which_is": "surface O bonded to Zn, and to Si of the species", "atoms_like_it_with_itself": 1, "bond_lengths_ang": {"Zn": [1.95], "species Si": [1.61]}, "hydrogen_bonds": ["accepted from O, 1.97 Å from the H", "accepted from O, 1.79 Å from the H"], "height_over_the_clean_face's_outermost_heavy_atom_ang": 0.1, "binding_energy_eV": {"r²SCAN": 535.73, "HSE06": 535.73, "PBEsol": 535.77}, "shifts": [{"from": "the substrate's own line", "eV": {"r²SCAN": 0.78, "HSE06": 0.78, "PBEsol": 0.73}, "initial-state_part_in_r²SCAN_eV": -0.18, "final-state_part_in_r²SCAN_eV": 0.96}], "in_r²SCAN": {"bader_charge_without_and_with_the_hole_e": [-1.5, -0.88], "correction_for_the_hole's_images_already_included_eV": 2.86}}], "agreement_of_the_functionals": {"shifts_whose_sign_they_agree_on": 3, "shifts_whose_sign_they_disagree_on": 0, "their_mean_span": "0.12 eV, or 7% of the shifts' mean size"}, "clean_face's_top_atoms'_binding_energies_in_r²SCAN_eV": ["O bonded to H and Zn, 0.0 Å deep: 536.17", "O bonded to 2 H and Zn, 0.0 Å deep: 537.30", "O bonded to H and 3 Zn, 1.6 Å deep: 536.60", "O bonded to 3 Zn, 1.6 Å deep: 534.72", "O bonded to 4 Zn, 2.6 Å deep: 534.95"], "structure": {"about": "In Å, with z along the outward normal. The atoms with lines are numbered, and the rest of the species and the slab's nearest atoms follow.", "cell_ang": [[12.903, 0.0, 0.0], [0.0, 10.392, 0.0], [0.0, 0.0, 26.0]], "atoms": ["Si1 0.00 0.00 0.00", "Cl2 -1.06 1.78 -0.20", "O3 0.67 -0.39 -1.41", "H 1.03 0.27 1.03", "H -0.96 -1.01 0.48", "H 2.46 -0.48 -1.32", "Zn 0.41 0.57 -3.09", "H 0.44 -2.14 -2.28", "O 3.42 -0.52 -1.53", "O 0.41 -2.64 -3.13", "H 0.47 3.09 -2.32", "O -3.12 -0.56 -1.52", "O 2.00 0.00 -4.10", "H 3.54 -1.43 -1.96", "H -2.97 -1.46 -1.94", "H -2.93 3.77 -1.91", "O -1.21 0.00 -4.02", "H 0.16 4.77 -0.75", "Zn 2.09 -1.96 -4.08", "O 0.43 2.57 -3.17", "O -2.84 2.58 -3.11", "Zn -2.84 0.68 -3.08", "Zn 3.62 0.69 -3.15"]}, "run_times": ["the ground state of a slab in VASP, in PBEsol and then r²SCAN and then HSE06, with its answer to a field (179 atoms): 4,649 s on 16 vCPUs (Intel Xeon).", "a core hole of a slab in VASP, in PBEsol and then r²SCAN and then HSE06, 3 runs (179 atoms): 2,932 to 3,288 s each on 16 vCPUs (AMD EPYC, Intel Xeon)."]}